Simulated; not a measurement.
{"formula": "Ir5Ga2Si", "space_group": "Pbam", "property": "plasma frequency and Fermi velocity", "method": {"name": "r²SCAN", "program": "The DFT code and BoltzTraP2 26.3.1", "known_error": "In our tests on 28 metals, its plasma frequencies missed the measured ones by 13% in the median and were mostly too high, most of all in the magnets Fe and FeSn, at 1.7 and 2.6 times the measured."}, "notes": ["BoltzTraP2 interpolated the bands from 432 irreducible k-points. The sums over the Fermi surface are at 300 K, without spin–orbit coupling. The plasma frequency is Drude's, unscreened. All electrons are taken to have one mean free path λ, which isn't calculated. Correlations that make electrons heavier are left out."], "structure": {"cell": {"a": 5.287, "b": 10.19, "c": 4.093}, "sites": [["Ir", "2a", 0, 0, 0], ["Ir", "4g", 0.137, 0.2766, 0], ["Ir", "4h", 0.1633, 0.6069, 0.5], ["Ga", "4h", 0.1359, 0.8608, 0.5], ["Si", "2c", 0, 0.5, 0]], "relaxed_in": "r²SCAN", "starting_structure": "a calculated one from the Alexandria database"}, "values": {"plasma_frequency_eV": 3.09, "rms_fermi_velocity_1e5_m_per_s": 4.22, "resistivity_times_mean_free_path_1e-16_ohm_m2": 23.1, "lowest_plasma_frequency_eV": 2.35, "highest_plasma_frequency_eV": 4.08, "resistivity_times_mean_free_path_along_best_axis_1e-16_ohm_m2": 14.1, "resistivity_times_mean_free_path_along_worst_axis_1e-16_ohm_m2": 37.5}, "ground_state": {"method": "r²SCAN", "program": "dft", "energy_above_hull_meV_per_atom": 12, "magnetic_order": "none"}, "notes_on_the_results": {"notes": ["The plasma frequency is 4.08 eV along c, 2.56 along b and 2.35 along a, with a root mean square of 3.09. On their own k-mesh, these sums have 0.28 states per eV and atom at the Fermi level.", "The resistivity times λ is 14.1 × 10⁻¹⁶ Ω m² along c, 31.0 along b and 37.5 along a, with a harmonic mean of 23.1."]}, "run_times": {"this_property": ["r²SCAN single point with band energies, 5 runs (16 atoms, 210 k-points): from 14 s (bands at 432 k-points) to 81 s (bands at 320 k-points) on 16 vCPUs, summing to 3.3 min.", "BoltzTraP2, band interpolation and Boltzmann transport, 3 runs (16 atoms): from 4 s (7 bands, 75 irreducible k-points) to 5 s (8 bands, 432 irreducible k-points) on 4 vCPUs (AMD EPYC), summing to 14 s.", "Together these used 54 vCPU-minutes."]}}